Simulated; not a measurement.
{"formula": "NpO3", "space_group": "I4/mcm", "property": "relaxed structure and formation energy", "method": {"name": "r²SCAN", "program": "dft", "known_error": "On compounds of Pa to Cm in our tests, with or without rVV10, it missed over 50 measured formation enthalpies by 0.07 to 0.08 eV per atom and 147 volumes by 2.2% on average."}, "notes": ["A learned potential took the relaxation's first steps, and DFT finished it. No distortion of lower symmetry was looked for, except any that an order of spins or orbitals brings, so the crystal may be unstable against one.", "The values with spin–orbit coupling rest on a further run, with no atom moved and the spins started along c. All the others leave it out. With Pa to Cm we haven't tested the coupling's effect on the formation energy against measurement, and it can differ much between functionals and between programs.", "The hull is built from a list of measured and predicted phases of these elements, in the same method. Most of those were relaxed by a learned potential and then loosely by DFT, which in a few left the potential's cell as it was.", "In our tests the cohesive energies of Th to Cm missed by up to 1 eV per atom.", "A label such as O1 counts that element's sites, in the structure's order.", "The formation energy is relative to α-Np and O₂ molecules.", "A partly filled 5f shell has several states in r²SCAN, and a calculation can end in one that is up to 0.1 eV per atom above the lowest, with another gap and another ranking of the magnetic orders.", "The moments on neptunium are the spins alone, without the orbital moment, which opposes the spin and is usually as large or larger. The real moments on neptunium, and their order, may be quite different, or they may vanish.", "Neptunium has no stable isotope, so this crystal is radioactive.", "With spin–orbit coupling a gap in r²SCAN is usually too narrow, so it needn't be nearer the real one than the gap without.", "r²SCAN can choose the wrong magnetic order, or give one to a crystal that really has none."], "structure": {"cell": {"a": 5.9, "c": 8.241}, "sites": [["Np", "4d", 0, 0.5, 0], ["O", "4b", 0, 0.5, 0.25], ["O", "8h", 0.2236, 0.7236, 0]], "relaxed_in": "r²SCAN", "before_relaxation": {"source": "a guess, made by putting other elements into another crystal's structure, and relaxing or resizing it with learned potentials", "space_group": "I4/mcm", "cell": {"a": 5.88, "c": 8.213}, "sites": [["Np", "4d", 0, 0.5, 0], ["O", "4b", 0, 0.5, 0.25], ["O", "8h", 0.2263, 0.7263, 0]]}}, "values": {"formation_energy_eV_per_atom": -2.971, "energy_above_hull_meV_per_atom": 0, "cohesive_energy_eV_per_atom": 6.19, "band_gap_eV": 1.51, "gap_is_direct": true, "least_direct_gap_eV": 1.51, "density_g_per_cm3": 6.6, "volume_Å3_per_atom": 17.93, "magnetic_order": "antiferromagnetic", "kind_of_order_is_decided_in_this_method": true, "net_moment_μB_per_formula_unit": 0.0, "formation_energy_with_spin_orbit_eV_per_atom": -3.02, "band_gap_with_spin_orbit_eV": 1.08, "dimensions_of_bonding": 3, "is_polar": false, "nearest_neighbours_Å": {"Np–O": 1.87}, "neighbours": {"Np": "6 O (2 at 1.87, 2 at 2.06 and 2 at 2.31 Å) [NpO₆ octahedron, uneven bonds]", "O1": "2 Np at 2.06 Å (180° apart)", "O2": "2 Np at 1.87 and 2.31 Å (180° apart)"}, "lowest_mixture_of_other_formulas": [{"formula": "Np2O5", "space_group": "C2/c", "share_of_atoms": 0.875, "formation_energy_eV_per_atom": -3.315, "structure_is_from": "the Materials Project"}, {"formula": "O2", "space_group": "C2/m", "share_of_atoms": 0.125, "formation_energy_eV_per_atom": -0.028, "structure_is_from": "the Materials Project"}], "energy_above_that_mixture_meV_per_atom": -67}, "notes_on_the_results": {"notes": ["Through its 6 O, Np shares corners with 6 Np (Np–O–Np 180°).", "Another structure of this formula, one built by analogy with a form of UO₃, in space group Pm-3m, lies 33 meV per atom above the crystal.", "The relaxed crystal is itself among the listed phases, one built by analogy with a form of WO₃.", "The band gap is direct, at the zone-boundary point k = (0.5, 0.5, 0). The valence bands are as high at the zone-boundary point k = (0, 0, 1), to within 0.01 eV. r²SCAN puts the filled 5f levels of neptunium too high and the empty ones too low, so the real gap may be much wider than r²SCAN's, as it was by 1.5 to 2 eV in our tests of three dioxides. Here k is in the reciprocal axes of the conventional cell."]}, "run_times": {"relaxation_and_ground_state": ["The learned potential PET-OMat, first guess at the structure, which DFT may not use (8 atoms): 8 s on 4 vCPUs (AMD EPYC).", "r²SCAN single point, 15 runs: from 6 s (8 atoms, 75 k-points, light settings) to 73 s (8 atoms, 7×7×7 k-mesh, spin-polarised) on 4 vCPUs (Intel Xeon), summing to 7.8 min.", "r²SCAN single point, 8 runs (spin-polarised, light settings): from 9 s (8 atoms, 75 k-points) to 31 s (32 atoms, 16 k-points) on 16 vCPUs, summing to 2.8 min.", "r²SCAN relaxation (8 atoms, 75 k-points, spin-polarised, 6 steps): 52 s on 4 vCPUs (Intel Xeon).", "r²SCAN single point with band energies, 2 runs (8 atoms, 7×7×7 k-mesh, spin-polarised): 20 s (bands at 34 k-points) and 28 s (bands at 90 k-points) on 16 vCPUs (Intel Xeon).", "r²SCAN single point with band energies (8 atoms, 75 k-points, bands at 13 k-points, spin-polarised): 30 s on 4 vCPUs (Intel Xeon).", "r²SCAN+SOC single point with band energies (8 atoms, 75 k-points, bands at 13 k-points): 88 s on 4 vCPUs (Intel Xeon).", "r²SCAN+SOC single point with band energies (8 atoms, 75 k-points, with a search for the band edges over many further k-points): 33 s on 16 vCPUs (AMD EPYC).", "Together these used 1.8 vCPU-hours."]}}